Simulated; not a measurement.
{"fragment": "Cl", "formula": "Cl", "face": "W(110)", "about": "Part of a network of reactions for the thermal atomic layer deposition of W on itself. The slab was cut from the crystal at rev-vdW-DF2's lattice (a = 3.172 Å), and is 6.7 Å thick, with its lowest 50% of atoms held. In rev-vdW-DF2's tests of this slab with Cl, CO and an adatom, a finer k-mesh than the energies' moved an energy of adsorption by up to 0.04 eV (2.1%), a wider cell (where the site was the same) by 0.010 eV (0.5%), and more held layers by 0.02 eV (0.8%), where the percentages are of those energies' mean size.", "method": "Plane-wave PAW DFT. rev-vdW-DF2 made the structures and vibrations, from starts that learned potentials proposed, and r²SCAN+rVV10, optB88-vdW and RPBE are single points on those structures. optB88-vdW is close kin to rev-vdW-DF2, so their agreement shows little, and RPBE has no dispersion, so it binds large fragments too weakly. A star marks what is adsorbed. Each fragment is alone in its cell on a clean face, where a film that grows is crowded and rough. Energies are electronic, with no zero-point energy unless they say so. The slab is W64, with its lowest 32 atoms held, in a cell of 1.14 nm² by 22.5 Å, with a dipole correction. Its k-mesh is 3×3 for structures and 3×3 for energies, which are extrapolated from a Gaussian smearing of 0.2 eV. Each energy had a search for lower electronic states. rev-vdW-DF2's also tested for a magnet, and the other methods have spin only where it found one. Free molecules and solids were relaxed in rev-vdW-DF2 too, in cells and meshes of their own, and each method has one cutoff for them and the slab. Atoms count as bonded within 1.22 times the sum of their covalent radii plus 0.1 Å, and hollows of different stacking aren't told apart. Wavenumbers are with the slab held still, so by the reduced mass the stretch of a bond to one of its atoms is too low, by up to about half where that atom is much the lighter.", "search": "The learned potential PET-MAD relaxed 32 starts, which were made by docking it at random sites. Another learned potential relaxed 48 more starts. DFT relaxed 2 of the proposed structures.", "known_errors": ["Against 9 binding energies of H, O and small molecules on Ru, Rh and Ir, derived from measurements, the mean absolute error was 0.33 eV (29% of the mean size) in rev-vdW-DF2, 0.49 (43%) in r²SCAN+rVV10, 0.33 (29%) in optB88-vdW and 0.29 (25%) in RPBE. In rev-vdW-DF2, all of them were too strong. RPBE's error is mostly that of NH₃ and two alkanes, which it binds too weakly or not at all. In rev-vdW-DF2, 7 differences between them of over 0.2 eV (0.61 on average) were 25% off, and 100% had the right sign. So rev-vdW-DF2 missed our pass mark (0.2 eV and 25%, with differences under 50% off and 85% right in sign). Trends between faces are barely tested. No measured case had a halogen, a precursor or a large ligand, or was on Mo or a compound.", "A random 75 early fragments were searched again, about three times as hard and from another seed. In rev-vdW-DF2 that found a state over 0.1 eV lower (3% of a mean formation energy) in 6 of them, by at most 0.8 eV. The larger ones among them had had about 50 to 65 starts on PET-MAD, where later ones have 112."], "adsorption_energy_eV": {"reaction": "Cl(g) → Cl*", "unpaired_electrons_in_the_gas": 1, "rev-vdW-DF2": -4.26, "r²SCAN+rVV10": -4.44, "optB88-vdW": -4.19, "RPBE": -3.68, "range": "0.76 eV, 18% of their mean size (0.25 eV without RPBE)", "signs": "agree"}, "formation_energy_eV": {"reaction": "HCl(g) → Cl* + 0.5 H2(g)", "rev-vdW-DF2": -1.99, "r²SCAN+rVV10": -2.18, "optB88-vdW": -1.98, "RPBE": -1.48, "range": "0.70 eV, 37% of their mean size (0.20 eV without RPBE)", "signs": "agree"}, "desorption": {"about": "Whole, by detailed balance with an ideal gas, assuming that every collision sticks with no barrier, on 15 sites a nm². It may react sooner. The adsorbate's atoms vibrate harmonically on a rigid slab, with imaginary modes and those under 50 cm⁻¹ raised to that, which understates the entropy of what is loosely bound.", "°C": [200, 300, 400], "rev-vdW-DF2_zero_point_change_on_adsorbing_eV": 0.03, "free_energy_of_adsorption_at_10_Pa_eV": {"rev-vdW-DF2": [-3.24, -3.03, -2.82], "r²SCAN+rVV10": [-3.42, -3.21, -3.0], "optB88-vdW": [-3.17, -2.96, -2.75], "RPBE": [-2.66, -2.45, -2.24]}, "log10_rate_constant_per_s": {"rev-vdW-DF2": [-30.4, -22.6, -17.1], "r²SCAN+rVV10": [-32.3, -24.2, -18.4], "optB88-vdW": [-29.6, -21.9, -16.5], "RPBE": [-24.2, -17.4, -12.7], "range": [8.1, 6.8, 5.7], "range_without_RPBE": [2.7, 2.3, 1.9]}}, "in_rev-vdW-DF2": {"bonded": "Cl to 3 W", "bonds_to_the_slab_Å": {"Cl1–W(s)": [2.49, 2.6, 2.6]}, "bader_charge_e": -0.59, "work_function_eV": {"clean": 5.02, "with_it": 4.91}, "d_band_centre_of_the_bonded_atoms_when_clean_eV": 0.0, "largest_move_of_a_slab_atom_Å": 0.08, "wavenumbers_cm-1": "131 150 244", "structure_Å": "Cl1 0.00 0.00 1.93; W(s) 1.54 0.87 0.03; W(s) -0.31 -1.74 0.03; W(s) -1.30 0.92 0.03"}, "run_times": ["a search for a fragment's poses with the learned potential PET-MAD (65 atoms): 37 s on 16 vCPUs (AMD EPYC).", "relaxations with a learned potential, and not DFT (65 atoms): 4 s on one shared H100.", "rev-vdW-DF2 relaxation of a slab, 3 runs (64 to 65 atoms): 78 to 206 s each on 16 vCPUs (AMD EPYC, Intel Xeon).", "rev-vdW-DF2 single point on a slab, with a search for lower electronic states, 3 runs (64 to 65 atoms): 35 to 337 s each on 16 vCPUs (AMD EPYC).", "r²SCAN+rVV10 single point on a slab, with a search for lower electronic states, 2 runs (64 to 65 atoms): 196 to 341 s each on 16 vCPUs (Intel Xeon).", "optB88-vdW single point on a slab, with a search for lower electronic states, 2 runs (64 to 65 atoms): 75 to 77 s each on 16 vCPUs (AMD EPYC).", "RPBE single point on a slab, with a search for lower electronic states, 2 runs (64 to 65 atoms): 36 to 52 s each on 16 vCPUs (AMD EPYC).", "rev-vdW-DF2 force constants of an adsorbate by finite differences in the DFT code (65 atoms): 404 s on 16 vCPUs (Intel Xeon)."]}